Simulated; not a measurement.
{"formula": "LaNi5Ge3", "space_group": "Cmcm", "property": "orbital make-up of the electronic states", "method": {"name": "r²SCAN, with Löwdin's projections of the states", "program": "our DFT code", "known_error": "In our tests on 61 crystals, our DFT code and VASP agreed within 0.05 eV on a centre and 1 point on a share nine times in ten, but another choice of orbitals often changes a share by 10 to 60% of itself, and typically moves a centre by 0.1 eV, or by 0.3 for an early metal's d and 0.7 for a metal's p."}, "notes": ["Our DFT code projects the states on free atoms' orbitals, made orthogonal by Löwdin's method, and our own script averages over energy, so counts and shares are approximate.", "A shell's centre is the mean energy of the middle 80% of its filled states, over all its element's atoms, and its marks are the means around their 10% and 90% points. Its count includes its share of the bonds, so a formally empty shell has one too.", "Energies are from the Fermi level, and states are counted down to −12 eV, or −17 for La 5d, Ge 4s and Ge 4p. A shell may have gaps between its marks, so its centre is a mean and needn't be a level. Weight in a distant band can pull a mark far out, and the centre too.", "Densities of states are of both spins, and are converged to about 5%, except beside narrow peaks and in dips. Those at the Fermi level are averaged over about 0.1 eV, so beside a steep edge they take in its tail.", "The rest of the states lies in shells that aren't named, such as most elements' outer s, or in no orbital, as between the atoms. Most metals' empty p shells aren't projected on, so their neighbours' counts and shares take in part of that weight.", "The d shell of La is wide enough to take in part of the neighbours' states, so its weight in the filled states and at the Fermi level can be too high.", "The f shell of La is empty in the free atom, so its count is mixed in from other states, and its weight in the filled states and at the Fermi level depends much on the projection."], "caution": "The crystal's structure or ground state is in some doubt; see the notes after the results.", "values": {"filled_shells": {"La 5d": {"electrons_per_atom": 2.2, "centre_eV": -2.79, "lower_mark_eV": -8.0, "upper_mark_eV": -0.5}, "La 4f": {"electrons_per_atom": 0.2, "centre_eV": -1.83, "lower_mark_eV": -5.1, "upper_mark_eV": -0.3}, "Ni 3d": {"electrons_per_atom": 8.9, "centre_eV": -2.1, "lower_mark_eV": -3.8, "upper_mark_eV": -0.9}, "Ge 4s": {"electrons_per_atom": 1.4, "centre_eV": -9.45, "lower_mark_eV": -11.1, "upper_mark_eV": -5.1}, "Ge 4p": {"electrons_per_atom": 3.1, "centre_eV": -3.81, "lower_mark_eV": -6.1, "upper_mark_eV": -1.1}}, "states_at_the_fermi_level_per_eV_per_atom": 0.54, "mean_states_per_eV_per_atom_in_ranges_from_the_fermi_level": {"−1.5 to 0 eV": 1.2, "−0.3 to 0 eV": 0.51, "0 to 0.3 eV": 0.62, "0 to 1.5 eV": 0.47}, "shares_at_the_fermi_level_percent": {"Ni 3d": 59, "Ge 4p": 22, "La 5d": 11, "Ge 4s": 2, "La 4f": 1, "the rest": 5}, "states_at_the_fermi_level_per_eV_per_atom_of_its_element": {"La 5d": 0.52, "La 4f": 0.072, "Ni 3d": 0.57, "Ge 4s": 0.031, "Ge 4p": 0.35}}, "structure": {"cell": {"a": 3.768, "b": 12.02, "c": 11.806}, "sites": [["La", "4c", 0, 0.1645, 0.25], ["Ni", "4a", 0, 0, 0], ["Ni", "8f", 0, 0.193, 0.5662], ["Ni", "8f", 0, 0.4506, 0.1447], ["Ge", "4c", 0, 0.8902, 0.25], ["Ge", "8f", 0, 0.3803, 0.5397]], "relaxed_in": "r²SCAN", "starting_structure": "a calculated one from the Alexandria database"}, "ground_state": {"method": "r²SCAN", "program": "our DFT code", "energy_above_hull_meV_per_atom": 0, "magnetic_order": "none"}, "notes_on_the_results": {"notes": ["Within 1.5 eV of the Fermi level the density of states, per eV and atom and averaged over about 0.1 eV, is highest (2.70) at −1.45 eV. It stays above half of that from −2.98 to −0.93 eV, which reaches beyond those 1.5 eV. Within 1.5 eV of the Fermi level it is lowest (0.30) at +0.90 eV.", "The remaining notes are on the crystal's structure and ground state.", "Learned potentials relaxed some other structures of this formula and put them higher, and DFT didn't calculate them, so one may still be lower."]}, "run_times": {"this_property": ["Our DFT code, r²SCAN single point with density of states (18 atoms, 300 k-points, 1,944-point k-mesh for the density of states): 3.0 min on 16 vCPUs (Intel Xeon)."]}}